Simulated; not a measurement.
{"series": "On chlorides, heavier halides and chlorinated surfaces, a metal atom takes 1 tfac in exchange for the surface's halide", "what_changes": "the surface", "about": "These values are gathered from the members' own records, and the series may have further members that aren't given here. A pair of members is compared in the methods that have both. The methods disagree on it if two put it in opposite orders, each by more than any stated margin, and it's otherwise too close to tell if one is within that margin. Signs are counted likewise. A percentage is null where the mean size is within the margin. Agreement between methods doesn't show that they're right.", "quantities": [{"quantity": "the energy to take up the last ligand from its acid, in eV"}, {"quantity": "the energy for the atom to leave with its ligands, in eV"}, {"quantity": "the energy of the whole removal from this site, in eV"}, {"quantity": "the energy of the whole removal from the bulk crystal, in eV", "methods_and_checks": ["A model of a step in thermal atomic layer etching. Materials and reagents are varied systematically, so this pair needn't be a known or workable etch. Each value is the energy of its equation's right side less the left, so a large positive one is a very unfavourable step. What isn't in square brackets is a gas. Each gas is the one written molecule, though some would condense or form dimers, as those of Al and Ga do strongly. Plane-wave PAW DFT, with no zero-point terms. Learned potentials proposed the structures, r²SCAN+rVV10 converged them, and any other method is a single point on those. RPBE has no dispersion term, so can put a state that dispersion binds, as it does a large adsorbed molecule, far too high. This sort missed our check against the temperatures at which chlorosilanes and TiCl₄ begin to etch fluoride powders, which tests only an order. Over 17 cases, the energy of an atom's whole removal from one flat face in r²SCAN+rVV10 put 28 of 38 like pairs (74%) in the measured order, where the mark was 75% and chance gives 50%. Those cases rest on seven slabs, and no other ligand or sort of surface was tested. With two or more ligands on the atom, one search alone can miss a far lower form. "], "members": [{"member": "CuCl(110)", "note": "[Cu's share of the crystal] + Htfac → Cu(tfac) + HCl. It doesn't depend on the face. Its own record lists a doubt.", "r²SCAN+rVV10": 2.67, "HSE06-D3(BJ)": 2.8, "rev-vdW-DF2": 2.32, "RPBE": 1.63, "ωB97M-V": 2.51}, {"member": "CuCl₂(001)", "note": "[Cu's share of the crystal] + Htfac → CuCl(tfac) + HCl. It doesn't depend on the face.", "r²SCAN+rVV10": 1.62, "HSE06-D3(BJ)": 1.75, "rev-vdW-DF2": 1.39, "RPBE": 0.49}, {"member": "LaCl₃(10-10)", "note": "[La's share of the crystal] + Htfac → LaCl₂(tfac) + HCl. It doesn't depend on the face.", "r²SCAN+rVV10": 2.95, "HSE06-D3(BJ)": 3.1, "rev-vdW-DF2": 2.65, "RPBE": 1.11, "ωB97M-V": 3.12}, {"member": "MgCl₂(10-14)", "note": "[Mg's share of the crystal] + Htfac → MgCl(tfac) + HCl. It doesn't depend on the face.", "r²SCAN+rVV10": 2.05, "HSE06-D3(BJ)": 2.15, "rev-vdW-DF2": 1.82, "RPBE": 1.03, "ωB97M-V": 2.01}, {"member": "NiCl₂(10-14)", "note": "[Ni's share of the crystal] + Htfac → NiCl(tfac) + HCl. It doesn't depend on the face.", "r²SCAN+rVV10": 2.35, "HSE06-D3(BJ)": 2.34, "rev-vdW-DF2": 1.95, "RPBE": 0.94, "ωB97M-V": 2.33}, {"member": "δ-ZnCl₂(100)", "note": "[Zn's share of the crystal] + Htfac → ZnCl(tfac) + HCl. It doesn't depend on the face.", "r²SCAN+rVV10": 1.73, "HSE06-D3(BJ)": 1.8, "rev-vdW-DF2": 1.54, "RPBE": 0.81, "ωB97M-V": 1.67}], "agreement": {"margin": 0.03, "all methods but RPBE": {"on_each_member's_sign": {"agree": 6, "disagree": 0}, "on_each_pair's_order": {"agree": 15, "disagree": 0}}, "all methods": {"on_each_member's_sign": {"agree": 6, "disagree": 0}, "on_each_pair's_order": {"agree": 13, "disagree": 2}}, "HSE06-D3(BJ) against r²SCAN+rVV10": {"on_each_member's_sign": {"agree": 6, "disagree": 0}, "on_each_pair's_order": {"agree": 15, "disagree": 0}, "mean_difference": 0.095, "mean_absolute_difference_as_percent_of_the_mean_size": 4.4, "mean_absolute_difference_in_changes_between_members_as_percent_of_their_mean_size": 10.3}, "rev-vdW-DF2 against r²SCAN+rVV10": {"on_each_member's_sign": {"agree": 6, "disagree": 0}, "on_each_pair's_order": {"agree": 15, "disagree": 0}, "mean_difference": -0.283, "mean_absolute_difference_as_percent_of_the_mean_size": 12.7, "mean_absolute_difference_in_changes_between_members_as_percent_of_their_mean_size": 15.1}, "ωB97M-V against r²SCAN+rVV10": {"on_each_member's_sign": {"agree": 5, "disagree": 0}, "on_each_pair's_order": {"agree": 10, "disagree": 0}, "mean_difference": -0.022, "mean_absolute_difference_as_percent_of_the_mean_size": 3.8, "mean_absolute_difference_in_changes_between_members_as_percent_of_their_mean_size": 22.9}, "RPBE against r²SCAN+rVV10": {"on_each_member's_sign": {"agree": 6, "disagree": 0}, "on_each_pair's_order": {"agree": 13, "disagree": 2}, "mean_difference": -1.23, "mean_absolute_difference_as_percent_of_the_mean_size": 55.0, "mean_absolute_difference_in_changes_between_members_as_percent_of_their_mean_size": 60.0}}}]}